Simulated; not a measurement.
{"property": "core-level binding energies and their shifts (XPS)", "surface": "hydroxylated monoclinic HfO₂(-111), with 2.3 terminal OH and 2.3 bridging OH per nm²", "species": "SiH4 (silane), adsorbed whole. Its Si is bonded to 1 O of the surface; 2 of its H are each bonded to 1 Hf of the surface.", "structure_from": "r²SCAN+rVV10 in our DFT code relaxed it, after a search with a learned potential. It's the lowest structure found in which the adsorbate stays whole, and its reactions, which may lead lower, weren't searched for. In that functional it lies at -0.57 eV from the clean slab and the free adsorbate.", "series": ["Core levels after adsorption of the hydrides of Si, P, S and Cl on hydroxylated monoclinic HfO₂(-111), with 2.3 terminal OH and 2.3 bridging OH per nm², changing the element", "Core levels after adsorption of the chlorosilanes on hydroxylated monoclinic HfO₂(-111), with 2.3 terminal OH and 2.3 bridging OH per nm², changing the number of Cl", "Core levels after adsorption of the methylsilanes on hydroxylated monoclinic HfO₂(-111), with 2.3 terminal OH and 2.3 bridging OH per nm², changing the number of methyl groups", "Core levels after adsorption of the dimethylaminosilanes on hydroxylated monoclinic HfO₂(-111), with 2.3 terminal OH and 2.3 bridging OH per nm², changing the number of amino groups", "Core levels after adsorption of SiHx on hydroxylated monoclinic HfO₂(-111), with 2.3 terminal OH and 2.3 bridging OH per nm², changing the number of H", "Core levels after adsorption of the compounds SiX4 on hydroxylated monoclinic HfO₂(-111), with 2.3 terminal OH and 2.3 bridging OH per nm², changing the ligands", "Core levels after adsorption of the compounds MH4 on hydroxylated monoclinic HfO₂(-111), with 2.3 terminal OH and 2.3 bridging OH per nm², changing the central atom M", "Core levels after adsorption of SiH4 on hydroxylated crystalline oxides, changing the oxide", "Core levels after adsorption of SiH4 on hydroxylated HfO₂, changing its form and face", "Core levels after adsorption of SiH4 on the metals, nitrides and oxides that meet in selective deposition, changing the surface", "Core levels after adsorption of SiH4 on monoclinic HfO₂(-111), changing how the surface is ended"], "slab": "The slab was cut from the bulk crystal, with 3 trilayers, of which the lowest is held. Water was split on it, at places that were sought with the learned potential PET-MAD and ranked in r²SCAN+rVV10. Its back has the same ending, which is held too. Here its cell has 16 H, 78 O, 36 Hf and Si in all, on 1.31 nm², which makes 0.76 of the added species per nm². A terminal OH can lean over to bridge two Hf at almost no change of energy, so an adsorbate can move it. On the like face of ZrO₂ every OH is bridging.", "definition": "A binding energy is the energy that takes one electron out of that atom's core shell, with the other electrons relaxed and the nuclei held, as in the main line of an X-ray photoelectron spectrum (XPS). It counts from the clean face's vacuum level, with the substrate's own lines held where they are on the clean face, as spectra are aligned in practice. A measured spectrum counts from the sample's Fermi level, and so lies several eV lower, so it's the distances between the lines here, the substrate's included, that compare with one. A shift is this line less the other, so that a positive one is a higher binding energy. Its initial-state part is the change in the depth of the shell's Kohn–Sham level without a hole, and its final-state part is the rest, which is negative where the hole is better screened. Satellites, multiplets and vibrations are left out.", "method": "Plane-wave PAW DFT in VASP 6.6.1, in r²SCAN, HSE06 and PBEsol, all on that one structure, with a cutoff of 450 eV, real-space projectors, Gaussian smearing of 0.05 eV, the Γ point, and the Coulomb kernel cut off across the vacuum. The PAW files are H, O, Hf_sv_GW and Si_GW. Each energy is the difference of two self-consistent total energies, with and without the hole (ΔSCF). The hole is spherical and has no spin, and the rest of the core is frozen. The runs have no spin. The electron leaves the slab. Our own classical correction turns the thin slab, with a hole in every cell, into a thick solid with one hole. It treats the hole as a charge in a layered dielectric (after Komsa and Pasquarello, Phys. Rev. Lett. 110, 095505, 2013), whose permittivity is the slab's own answer to a field in r²SCAN. With a hole the bands' fillings are held, with few or no empty bands, so VASP's warnings of too few bands and of their order are expected. The energy is minimised until a step gains under 3 meV, or for at most 16 steps (twice, if those still gain over 30), in PBEsol from the ground state's orbitals, and then in each other functional from the last one's. That aims at the state which grows out of the ground state, though where the hole pulls an empty level down, electrons can drift into it. Charges are Bader's, from critic2, and count the hole's own. They're only a rough guide to a shift, since a hole makes its atom's basin swell, and the border between two atoms of one element moves easily. So a species' gain of Bader electrons overstates what the hole draws from the slab, most of all where its atom is bonded to the surface. A bond here is a distance within about 0.4 Å of the sum of two covalent radii. For H that is 0.3 Å, but one of the species' that bridges to the surface stays bonded until it's about a fifth further off than in the free molecule.", "scale": "The calculation gives only differences, so each functional is made to match one measured line of each element, which no shift depends on: Si 2p3/2 at 107.1 eV in SiH4 gas (our estimate from the 107.3 eV that Ozaki et al., 2016 give for Si 2p, which we take for the doublet's centre); O 1s at 539.9 eV in H2O gas (as given by Ozaki et al., 2016); Hf 4f7/2 at 14.2 eV from the Fermi level in hafnium (as given by the X-Ray Data Booklet), with HSE06 made to match r²SCAN on HfCl4 gas instead. ", "known_errors": "Our lab check was on OH, water and small molecules on oxides, half of them on TiO₂. r²SCAN missed 14 measured shifts between two lines of one element in one sample by 0.30 eV on average, or 11% of their mean size (HSE06 by 0.31 eV and PBEsol by 0.29 eV), and by 1.1 at most, and had the right sign in 14 of the 14 of 0.2 eV or more. It missed 4 distances between lines of unlike elements by 0.34 eV on average, or 0.16% (HSE06 by 0.26 eV and PBEsol by 0.53 eV), and by 0.5 at most. That met our own marks. It had no case like this one, with such a species on this sort of substrate, so these values' errors may be larger. A transition metal's own line in a compound is less sure: r²SCAN missed 6 measured shifts of Ti, Cr, Fe and Co between gases by 0.45 eV on average, or 18% (HSE06 by 0.30 eV). The scale of Hf is set in a metallic crystal, and carries over to other materials less well. On such scales r²SCAN's binding energies of gases were off from measurements by -0.1 to +0.1 eV for Sn, -1.2 to -0.3 eV for Ti, -1.1 to -0.3 eV for Cr, +0.3 to +0.4 eV for Fe and +0.2 to +0.9 eV for Co (at most 0.3%), and no other element was tested. A distance between such a line and another element's has that error too, and shifts between like compounds should be surer. On the molecules by which we chose the PAW files, r²SCAN's shifts differed on average from those of all-electron PySCF, whose whole core relaxes, by 0.18 eV for Si (7%; 6 molecules; 0.11 eV in the final-state part alone), 0.03 eV for O (2%; 8 molecules; 0.05 eV in the final-state part alone) and 0.04 eV for Hf (2%; 3 molecules; 0.25 eV in the final-state part alone). In tests on a few insulators and semiconductors, a line moved by 0.03 eV on average and 0.16 at most with the holes twice as far apart, at the same coverage (21 holes, in PBEsol); by 0.03 eV on average and 0.10 at most with a thicker slab (9 holes, in PBEsol); by 0.01 eV on average and 0.08 at most with a finer k-mesh (15 holes, in PBEsol); by 0.03 eV on average and 0.13 at most with a cutoff of 600 eV and exact projectors (9 holes, in r²SCAN). Between our thin slabs of one compound, the distance of the substrate's own lines from each other varies by up to about 0.4 eV (0.7 in SrTiO₃). No shift of a surface species from a free molecule was checked against measurements, and such a one also has the error of the face's vacuum level. The lines are for this coverage, and include the field of the species in the other cells. In three PBEsol tests outside metals, a quarter of the coverage moved a line by 0.14 to 0.37 eV, or 14 to 27% of the species' change to the vacuum level. A line also depends on its structure: bonds 0.02 Å shorter moved one molecule's Hf 4f by 0.22 eV.", "substrate": {"about": "Its own lines are of a hole on one atom near the clean slab's middle, which is only 5 Å under its outermost atoms, moved by their initial-state shifts to the mean of that element's atoms there.", "binding_energy_eV": {"Hf 4f7/2": {"r²SCAN": 21.33, "HSE06": 21.31, "PBEsol": 20.97}, "O 1s": {"r²SCAN": 535.2, "HSE06": 535.2, "PBEsol": 535.35}}, "standard_deviation_of_those_atoms'_levels_in_r²SCAN_eV": {"Hf": 0.05, "O": 0.21}, "electronic_permittivity_in_the_slab's_middle_in_r²SCAN": 4.5, "change_of_the_vacuum_level_from_the_clean_face's_in_r²SCAN_eV": 0.12}, "lines": [{"line": "Si 2p3/2", "atom": "Si1", "which_is": "Si in SiH4, bonded to 4 H, and to O of the surface", "atoms_like_it_with_itself": 1, "bond_lengths_ang": {"H": [1.47, 1.49, 1.61, 1.73], "surface O": [1.71]}, "height_over_the_clean_face's_outermost_heavy_atom_ang": 0.5, "binding_energy_eV": {"r²SCAN": 105.97, "HSE06": 106.06, "PBEsol": 105.87}, "shifts": [{"from": "free SiH4's Si bonded to 4 H", "eV": {"r²SCAN": -1.13, "HSE06": -1.04, "PBEsol": -1.23}, "initial-state_part_in_r²SCAN_eV": 0.72, "final-state_part_in_r²SCAN_eV": -1.85}], "in_r²SCAN": {"bader_charge_without_and_with_the_hole_e": [2.76, 2.1], "species'_gain_of_bader_electrons_with_the_hole": 0.38, "correction_for_the_hole's_images_already_included_eV": 2.52}}, {"line": "O 1s", "atom": "O2", "which_is": "surface O bonded to 3 Hf, and to Si of the species", "atoms_like_it_with_itself": 1, "bond_lengths_ang": {"Hf": [2.25, 2.3, 2.38], "species Si": [1.71]}, "height_over_the_clean_face's_outermost_heavy_atom_ang": -1.2, "binding_energy_eV": {"r²SCAN": 536.14, "HSE06": 536.13, "PBEsol": 536.21}, "shifts": [{"from": "the substrate's own line", "eV": {"r²SCAN": 0.94, "HSE06": 0.94, "PBEsol": 0.86}, "initial-state_part_in_r²SCAN_eV": 0.55, "final-state_part_in_r²SCAN_eV": 0.39}], "in_r²SCAN": {"bader_charge_without_and_with_the_hole_e": [-1.52, -0.92], "correction_for_the_hole's_images_already_included_eV": 2.36}}, {"line": "Hf 4f7/2", "atom": "Hf3", "which_is": "surface Hf bonded to 6 O and H", "atoms_like_it_with_itself": 2, "bond_lengths_ang": {"O": [2.0, 2.08, 2.14, 2.15, 2.17, 2.3], "H": [2.05]}, "height_over_the_clean_face's_outermost_heavy_atom_ang": -1.6, "binding_energy_eV": {"r²SCAN": 21.39, "HSE06": 21.37, "PBEsol": 21.03}, "shifts": [{"from": "the substrate's own line", "eV": {"r²SCAN": 0.06, "HSE06": 0.07, "PBEsol": 0.05}, "initial-state_part_in_r²SCAN_eV": 0.01, "final-state_part_in_r²SCAN_eV": 0.05}], "in_r²SCAN": {"bader_charge_without_and_with_the_hole_e": [2.6, 2.7], "range_of_the_like_atoms'_initial-state_shifts_from_this_one_eV": [0.0, 0.07], "correction_for_the_hole's_images_already_included_eV": 2.3}}], "agreement_of_the_functionals": {"shifts_whose_sign_they_agree_on": 2, "shifts_whose_sign_they_disagree_on": 0, "other_shifts_within_0.1_eV_of_zero_in_one_or_more": 1, "their_mean_span": "0.09 eV, or 13% of the shifts' mean size"}, "clean_face's_top_atoms'_binding_energies_in_r²SCAN_eV": ["O bonded to H and Hf, 0.0 Å deep: 535.96", "Hf bonded to 7 O, 1.9 Å deep: 21.28", "Hf bonded to 7 O, 2.2 Å deep: 21.59", "O bonded to H and 2 Hf, 0.6 Å deep: 536.22", "O bonded to 3 Hf, 1.3 Å deep: 534.75", "O bonded to 3 Hf, 1.2 Å deep: 535.15", "Hf bonded to 6 O, 1.9 Å deep: 21.52", "O bonded to 4 Hf, 2.8 Å deep: 535.51", "O bonded to 3 Hf, 2.0 Å deep: 534.75", "O bonded to 3 Hf, 1.7 Å deep: 535.11", "O bonded to 3 Hf, 3.2 Å deep: 535.19"], "structure": {"about": "In Å, with z along the outward normal. The atoms with lines are numbered, and the rest of the species and the slab's nearest atoms follow.", "cell_ang": [[11.87, 0.0, 0.0], [-4.945, 11.033, 0.0], [0.0, 0.0, 23.0]], "atoms": ["Si1 0.00 0.00 0.00", "O2 -0.45 0.12 -1.65", "Hf3 0.46 2.19 -2.08", "H -0.01 1.72 -0.14", "H 1.32 0.02 0.65", "H -0.01 -1.59 -0.19", "H -1.07 0.04 1.04", "H -2.47 0.11 0.25", "O 1.69 3.71 -2.48", "O 1.37 1.09 -3.59", "O -1.35 2.08 -3.22", "O 2.25 1.37 -1.21", "O -0.64 4.01 -1.67", "Hf -0.06 -1.99 -2.34", "Hf -2.66 0.54 -2.43", "O -3.04 0.03 -0.52", "H 2.73 2.08 -0.71", "O -2.09 -1.40 -3.08", "O -1.32 -3.51 -1.65", "O 1.94 -1.33 -2.21", "O 1.03 -3.73 -2.47", "Hf 3.15 0.27 -2.74", "Hf 0.58 5.53 -2.42", "Hf -2.44 3.96 -2.71", "O 0.32 2.69 -5.57", "O -0.02 -2.11 -4.35", "H -3.67 -1.60 -0.72", "O 2.75 -3.79 -0.50"]}, "run_times": ["the ground state of a slab in VASP, in PBEsol and then r²SCAN and then HSE06, with its answer to a field (131 atoms): 2,753 s on 16 vCPUs (AMD EPYC).", "a core hole of a slab in VASP, in PBEsol and then r²SCAN and then HSE06, 3 runs (131 atoms): 1,425 to 2,788 s each on 16 vCPUs (AMD EPYC)."]}